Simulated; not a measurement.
{"formula": "P3N5", "space_group": "C2/c", "property": "infrared spectrum", "method": {"name": "r²SCAN, from the harmonic vibrations at Γ and the Born charges", "program": "dft", "known_error": "In our tests of r²SCAN on 200 measured infrared and Raman lines of 41 crystals, half of the frequencies were within 1.6% and nine in ten within 7%, soft ones worst, but no intensity was compared with a measurement."}, "notes": ["By symmetry, the optical modes are 10Ag + 11Bg, seen in Raman spectra alone; and 12Au + 12Bu, seen in infrared spectra alone.", "Only a few kinds of bond are examined in naming a mode's motion, so it may also stretch others.", "The lines are at their harmonic, transverse frequencies. Stability away from Γ wasn't calculated. Intensities are areas, averaged over directions and for a mole of the formula as it's written. A relative one has the largest as 100, and is null where symmetry forbids the line. Brackets give the direction of the field that is absorbed. Only the main shares of the kinetic energy are given.", "The remaining notes are on the crystal's structure and ground state.", "A measured crystal that otherwise matches it is reported with a distortion to a lower symmetry, which the calculated one lacks.", "The gap in r²SCAN is typically 20 to 30% too narrow, by our tests."], "caution": "Some of these results are doubtful; see the notes after them.", "structure": {"cell": {"a": 8.132, "b": 5.863, "c": 9.182, "beta": 115.73}, "sites": [["P", "4e", 0, 0.4825, 0.25], ["P", "8f", 0.134, 0.204, 0.0551], ["N", "4a", 0, 0, 0], ["N", "8f", 0.1315, 0.3612, 0.1914], ["N", "8f", 0.1448, 0.3554, 0.9001]], "relaxed_in": "r²SCAN", "starting_structure": "a calculated one from the Materials Project"}, "values": {"infrared_active_lines": 24, "strongest_line_cm-1": 1406, "its_intensity_km_per_mol": 1895, "total_intensity_km_per_mol": 14210, "highest_polar_longitudinal_frequency_cm-1": 1537, "lines": [{"frequency_cm-1": 58, "symmetry": "Bu (⊥ b)", "relative_intensity": 0, "raman_active": false, "kinetic_energy": "N 95%"}, {"frequency_cm-1": 167, "symmetry": "Bg", "relative_intensity": null, "raman_active": true, "kinetic_energy": "N 74%, P 26%"}, {"frequency_cm-1": 168, "symmetry": "Au (∥ b)", "relative_intensity": 1, "raman_active": false, "kinetic_energy": "N 80%, P 20%"}, {"frequency_cm-1": 189, "symmetry": "Ag", "relative_intensity": null, "raman_active": true, "kinetic_energy": "N 74%, P 26%"}, {"frequency_cm-1": 207, "symmetry": "Bu (⊥ b)", "relative_intensity": 0, "raman_active": false, "kinetic_energy": "N 53%, P 47%"}, {"frequency_cm-1": 222, "symmetry": "Au (∥ b)", "relative_intensity": 0, "raman_active": false, "kinetic_energy": "N 78%, P 22%"}, {"frequency_cm-1": 243, "symmetry": "Au (∥ b)", "relative_intensity": 0, "raman_active": false, "kinetic_energy": "N 71%, P 29%"}, {"frequency_cm-1": 277, "symmetry": "Bu (⊥ b)", "relative_intensity": 0, "raman_active": false, "kinetic_energy": "N 95%"}, {"frequency_cm-1": 289, "symmetry": "Bg", "relative_intensity": null, "raman_active": true, "kinetic_energy": "N 76%, P 24%"}, {"frequency_cm-1": 323, "symmetry": "Au (∥ b)", "relative_intensity": 0, "raman_active": false, "kinetic_energy": "N 61%, P 39%"}, {"frequency_cm-1": 356, "symmetry": "Ag", "relative_intensity": null, "raman_active": true, "kinetic_energy": "P 71%, N 29%"}, {"frequency_cm-1": 358, "symmetry": "Bg", "relative_intensity": null, "raman_active": true, "kinetic_energy": "N 72%, P 28%"}, {"frequency_cm-1": 394, "symmetry": "Bu (⊥ b)", "relative_intensity": 21, "raman_active": false, "kinetic_energy": "N 73%, P 27%"}, {"frequency_cm-1": 419, "symmetry": "Ag", "relative_intensity": null, "raman_active": true, "kinetic_energy": "N 88%"}, {"frequency_cm-1": 422, "symmetry": "Bg", "relative_intensity": null, "raman_active": true, "kinetic_energy": "N 51%, P 49%"}, {"frequency_cm-1": 443, "symmetry": "Bg", "relative_intensity": null, "raman_active": true, "kinetic_energy": "P 88%"}, {"frequency_cm-1": 446, "symmetry": "Ag", "relative_intensity": null, "raman_active": true, "kinetic_energy": "P 66%, N 34%"}, {"frequency_cm-1": 449, "symmetry": "Bu (⊥ b)", "relative_intensity": 19, "raman_active": false, "kinetic_energy": "N 78%, P 22%"}, {"frequency_cm-1": 465, "symmetry": "Au (∥ b)", "relative_intensity": 18, "raman_active": false, "kinetic_energy": "N 79%, P 21%"}, {"frequency_cm-1": 483, "symmetry": "Au (∥ b)", "relative_intensity": 19, "raman_active": false, "kinetic_energy": "N 83%, P 17%"}, {"frequency_cm-1": 494, "symmetry": "Bu (⊥ b)", "relative_intensity": 23, "raman_active": false, "kinetic_energy": "N 64%, P 36%"}, {"frequency_cm-1": 505, "symmetry": "Ag", "relative_intensity": null, "raman_active": true, "kinetic_energy": "N 78%, P 22%"}, {"frequency_cm-1": 582, "symmetry": "Bg", "relative_intensity": null, "raman_active": true, "kinetic_energy": "P 67%, N 33%"}, {"frequency_cm-1": 617, "symmetry": "Au (∥ b)", "relative_intensity": 16, "raman_active": false, "kinetic_energy": "P 53%, N 47%"}, {"frequency_cm-1": 673, "symmetry": "Bu (⊥ b)", "relative_intensity": 3, "raman_active": false, "kinetic_energy": "P 97%"}, {"frequency_cm-1": 686, "symmetry": "Au (∥ b)", "relative_intensity": 3, "raman_active": false, "kinetic_energy": "P 67%, N 33%"}, {"frequency_cm-1": 776, "symmetry": "Ag", "relative_intensity": null, "raman_active": true, "kinetic_energy": "P 58%, N 42%", "motion": "stretches P–N"}, {"frequency_cm-1": 796, "symmetry": "Ag", "relative_intensity": null, "raman_active": true, "kinetic_energy": "P 56%, N 44%"}, {"frequency_cm-1": 801, "symmetry": "Bg", "relative_intensity": null, "raman_active": true, "kinetic_energy": "N 61%, P 39%", "motion": "stretches P–N"}, {"frequency_cm-1": 829, "symmetry": "Bg", "relative_intensity": null, "raman_active": true, "kinetic_energy": "P 82%, N 18%"}, {"frequency_cm-1": 837, "symmetry": "Bu (⊥ b)", "relative_intensity": 52, "raman_active": false, "kinetic_energy": "P 65%, N 35%", "motion": "stretches P–N"}, {"frequency_cm-1": 842, "symmetry": "Ag", "relative_intensity": null, "raman_active": true, "kinetic_energy": "P 71%, N 29%"}, {"frequency_cm-1": 845, "symmetry": "Bu (⊥ b)", "relative_intensity": 95, "raman_active": false, "kinetic_energy": "N 65%, P 35%", "motion": "stretches P–N"}, {"frequency_cm-1": 877, "symmetry": "Au (∥ b)", "relative_intensity": 2, "raman_active": false, "kinetic_energy": "N 70%, P 30%", "motion": "stretches P–N"}, {"frequency_cm-1": 915, "symmetry": "Bg", "relative_intensity": null, "raman_active": true, "kinetic_energy": "P 69%, N 31%"}, {"frequency_cm-1": 940, "symmetry": "Bu (⊥ b)", "relative_intensity": 91, "raman_active": false, "kinetic_energy": "N 83%, P 17%", "motion": "stretches P–N"}, {"frequency_cm-1": 1029, "symmetry": "Au (∥ b)", "relative_intensity": 82, "raman_active": false, "kinetic_energy": "N 82%, P 18%", "motion": "stretches P–N"}, {"frequency_cm-1": 1156, "symmetry": "Ag", "relative_intensity": null, "raman_active": true, "kinetic_energy": "N 94%", "motion": "stretches P–N"}, {"frequency_cm-1": 1170, "symmetry": "Bg", "relative_intensity": null, "raman_active": true, "kinetic_energy": "N 92%", "motion": "stretches P–N"}, {"frequency_cm-1": 1310, "symmetry": "Bu (⊥ b)", "relative_intensity": 99, "raman_active": false, "kinetic_energy": "N 81%, P 19%", "motion": "stretches P–N"}, {"frequency_cm-1": 1340, "symmetry": "Ag", "relative_intensity": null, "raman_active": true, "kinetic_energy": "N 89%", "motion": "stretches P–N"}, {"frequency_cm-1": 1351, "symmetry": "Au (∥ b)", "relative_intensity": 20, "raman_active": false, "kinetic_energy": "N 90%", "motion": "stretches P–N"}, {"frequency_cm-1": 1401, "symmetry": "Bu (⊥ b)", "relative_intensity": 85, "raman_active": false, "kinetic_energy": "N 88%", "motion": "stretches P–N"}, {"frequency_cm-1": 1401, "symmetry": "Bg", "relative_intensity": null, "raman_active": true, "kinetic_energy": "N 80%, P 20%", "motion": "stretches P–N"}, {"frequency_cm-1": 1406, "symmetry": "Au (∥ b)", "relative_intensity": 100, "raman_active": false, "kinetic_energy": "N 84%, P 16%", "motion": "stretches P–N"}]}, "ground_state": {"method": "r²SCAN", "program": "dft", "energy_above_hull_meV_per_atom": 0, "magnetic_order": "none"}, "notes_on_the_results": {"notes": ["The second strongest line, at 1310 cm⁻¹, is 99% as strong as the strongest, so a small error could make them change places.", "The Born charges, as means over directions and each element's atoms, are 4.26 for P and −2.56 for N. A line's dipole needn't follow from the mean Born charges, since their principal values run from 2.89 to 5.15 for P and from −5.44 to −1.12 for N."]}, "run_times": {"this_property": ["r²SCAN DFPT Γ-point phonons, permittivity and Born charges with their ground state (16 atoms, 50 k-points, further k-points of its own for the field's response): 19 s on 16 vCPUs (AMD EPYC)."]}}